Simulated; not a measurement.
{"formula": "BaBe2AsP", "space_group": "I4mm", "property": "orbital make-up of the electronic states", "method": {"name": "r²SCAN, with Löwdin's projections of the states", "program": "our DFT code", "known_error": "In our tests on 61 crystals, our DFT code and VASP agreed within 0.05 eV on a centre and 1 point on a share nine times in ten, but another choice of orbitals often changes a share by 10 to 60% of itself, and typically moves a centre by 0.1 eV, or by 0.3 for an early metal's d and 0.7 for a metal's p."}, "notes": ["Our DFT code projects the states on free atoms' orbitals, made orthogonal by Löwdin's method, and our own script averages over energy, so counts and shares are approximate.", "A shell's centre is the mean energy of the middle 80% of its filled states, over all its element's atoms, and its marks are the means around their 10% and 90% points. Its count includes its share of the bonds, so a formally empty shell has one too.", "Energies are from the valence-band top, and states are counted down to −17 eV. A shell may have gaps between its marks, so its centre is a mean and needn't be a level. Weight in a distant band can pull a mark far out, and the centre too.", "The shares of the highest filled and the lowest empty state are means over any states that are degenerate with them. Those within 0.3 eV can differ, since a flatter band nearby can outweigh that state.", "The rest of the states lies in shells that aren't named, such as most elements' outer s, or in no orbital, as between the atoms. Most metals' empty p shells aren't projected on, so their neighbours' counts and shares take in part of that weight.", "The empty d shell of Ba is projected on for the shares, and not for the counts.", "The d shell of Ba is wide enough to take in part of the neighbours' states, so its weight in the filled states can be too high.", "These states are calculated without spin–orbit coupling, which would split Ba 5p."], "caution": "The crystal's structure or ground state is in some doubt; see the notes after the results.", "values": {"filled_shells": {"Ba 5p": {"electrons_per_atom": 6.0, "centre_eV": -13.86, "lower_mark_eV": -14.4, "upper_mark_eV": -12.7}, "As 4s": {"electrons_per_atom": 1.4, "centre_eV": -10.51, "lower_mark_eV": -12.1, "upper_mark_eV": -5.3}, "As 4p": {"electrons_per_atom": 4.1, "centre_eV": -2.68, "lower_mark_eV": -5.0, "upper_mark_eV": -0.8}, "P 3p": {"electrons_per_atom": 4.1, "centre_eV": -2.93, "lower_mark_eV": -5.1, "upper_mark_eV": -0.9}}, "shares_within_0.3_eV_of_the_valence_band_top_percent": {"As 4p": 48, "P 3p": 40, "Ba 5d": 6, "the rest": 6}, "shares_within_0.3_eV_of_the_conduction_band_bottom_percent": {"Ba 5d": 78, "P 3p": 2, "As 4p": 1, "the rest": 19}, "shares_of_the_highest_filled_state_percent": {"As 4p": 52, "P 3p": 41, "the rest": 6}, "shares_of_the_lowest_empty_state_percent": {"Ba 5d": 81, "the rest": 19}}, "structure": {"cell": {"a": 3.808, "c": 13.058}, "sites": [["Ba", "2a", 0, 0, 0], ["Be", "4b", 0, 0.5, 0.2433], ["As", "2a", 0, 0, 0.3448], ["P", "2a", 0, 0, 0.6496]], "relaxed_in": "r²SCAN", "starting_structure": "a calculated one from the Open Quantum Materials Database"}, "ground_state": {"method": "r²SCAN", "program": "our DFT code", "energy_above_hull_meV_per_atom": 4, "magnetic_order": "none"}, "notes_on_the_results": {"notes": ["The highest energy at which Ba 5p holds most of the states is −13.28 eV, and the next band begins 0.75 eV above that.", "The remaining notes are on the crystal's structure and ground state.", "In r²SCAN, a gap as narrow as this crystal's is often half the real one, or less."]}, "run_times": {"this_property": ["Our DFT code, r²SCAN single point with density of states, 2 runs (5 atoms, 8×8×8 k-mesh, 15×15×15 k-mesh for the density of states): 63 s each on 4 vCPUs (Intel Xeon).", "Of these, the runs added for the analysis of the shells (methods run: r²SCAN) used 4.2 vCPU-minutes.", "Of these, the runs added for the analysis of the band edges (methods run: r²SCAN) used 4.2 vCPU-minutes.", "A calculation may also rest on runs that weren't added for it."]}}